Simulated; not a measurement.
{"kind": "a ferroelectric domain wall's energy and its barrier to moving", "material": "ZrO₂", "phase": "the polar orthorhombic phase (Pca2₁), with its long axis a, its polar and spacer layers of oxygen stacked along b, and its polar axis c. Its non-polar parent is taken as the cubic fluorite", "condition": "a bulk crystal strained across its polar axis, by −1.5% along a and 0% along b, with c relaxed, as in a film", "wall": "180° wall on (010), with the tetragonal pattern reversed and the polar layers in register, which is locally Pbca", "domains": "B is A under the operation (a,b,−c) about a cation's site of the cubic fluorite. The tetragonal pattern is the oxygen columns' alternating shift along a.", "route": "As the wall moves, each oxygen stays within its own tetrahedron of cations. A layer at the wall can shear into the monoclinic phase, which may be lower, and isn't counted as a form of this wall.", "method": "Plane-wave PAW DFT at 0 K, with no applied field and no zero-point energy, in our DFT code, whose builds are named with the runs below. The main method is r²SCAN+rVV10, on whose forces the structures were relaxed. The periodic cell has 132 sites and two walls, and is 56 Å long. Its first two vectors are the single domain's, and its third was free, under that domain's own stress, so that the energies are enthalpies. The two domains were joined at a plane and relaxed, from 1 start. The learned potential PET-MAD then relaxed 15 shaken or shifted copies of one wall, and found no other low form that passed our tests, which bar a sheared one. The step is a climbing elastic band of 9 images, on which one wall moves by 5.06 Å to its next like place, everywhere at once. PET-MAD relaxed 4 starting paths, and DFT 2 of them, with steps that the potential proposed. The barrier counts from the wall's own form, and a band can pass a monoclinic layer that lies lower than its images show. For those starts and steps, a rough term for long-range electric fields was added to the potential. All that was done again in r²SCAN and PBEsol, each from its own relaxed crystal. The values in LDA and HSE06 are single points on the main method's structures, stretched to each one's own lattice, which tend to agree better than separate relaxations would. Our DFT code's energies are on a 4×4×1 k-mesh through Γ, where the relaxations had it shifted, at a cutoff of 540 eV (510 in HSE06). Its search for lower electronic states was on for each of those points, which were closed shells, without spin. A real wall moves far more easily, by small nuclei and with the help of heat.", "numerical_checks": "In a few early wurtzites and PbTiO₃, VASP's wall energies and barriers on the same structures lay within 3% of these. In 19 walls a search three times as wide changed no energy by over 0.1%, and lowered no barrier by over 3.4 mJ/m² (7%). In short cells of 17 wurtzites and PbTiO₃ the RPA's wall energies lay 3 to 14% over r²SCAN's, and its barriers within 9%. In AgI, CuI and CuBr its energies were 25 to 290% higher, and its barriers up to 41%. In nine fluorites its energies lay within 3%, but for the Pbca wall's, which were about 10 mJ/m² (35 to 71%) lower, and its barriers were up to 54% higher. In longer cells GaN's values moved by under 1%, and the energy and barrier of PbTiO₃'s 90° wall by 1.5 and 11%.", "series": ["The 180° wall on (010), with the tetragonal pattern reversed and the polar layers in register, which is locally Pbca, moving so that each oxygen stays within its own tetrahedron of cations, in bulk ZrO₂ that is strained across its polar axis, changing the strain along a"], "lab_check": "No measured wall energy, barrier or binding energy was found for HfO₂ or ZrO₂, so these values are unchecked. Of the first twelve 180° walls calculated in Hf₀.₅Zr₀.₅O₂, the main method's lowest is the one that is locally Pbca, which is the one that has been imaged (PMC8814215). That is a weak test, since earlier calculations agree. A preprint's line scans find more La at two of HfO₂'s walls than in the domains (arXiv:2603.15041), and our mark, set beforehand, was that La paired with a vacancy binds by over 0.05 eV at more than half of the walls. It does so at four of the six that were calculated, one of them by only 0.07 eV, and the other two give no binding, since the vacancy hops. That too is weak, as it tests only a sign, and our rule for telling a hop was settled after those runs.", "wall_energy_mJ_per_m2": {"r²SCAN+rVV10": -33.7, "r²SCAN": -24.7, "PBEsol": -26.2, "LDA": -31.2, "HSE06": -18.6}, "barrier_to_one_step_mJ_per_m2": {"r²SCAN+rVV10": 422.5, "r²SCAN": 394.7, "PBEsol": 385.2, "LDA": 373.0, "HSE06": 397.9}, "agreement": "The methods agree on the sign of the wall's energy, and span 45% of the largest value. The methods agree on the sign of the barrier, and span 12% of the largest value.", "frame": "The wall lies in the xy plane, with the domain A above it and B below, and a step moves it upwards, so that B grows. From the non-polar parent, A's cations are shifted against its anions towards +x, and B's towards −x, and at a 90° wall both towards +z as well. A row is a line of atoms along x.", "in_r²SCAN+rVV10": {"single_domain": {"lattice_Å": {"a": 5.192, "b": 5.06, "c": 5.107}, "tensile_stress_GPa": {"a": -5.4, "b": -1.8, "c": 0.0}, "change_of_polarisation_as_the_wall_passes_by_Berry_phases_µC_per_cm2": 112.0}, "expansion_across_the_wall_pm": -3, "offset_of_A's_cation_lattice_from_B's_along_x_and_y_pm": [-7, 0], "rows_across_the_wall": {"columns": "element, height above the wall (Å), shift along x (Å) from the middle of its four cations in the cubic parent", "rows": ["O -7.6 0.579", "O -7.6 0.582", "O -5.1 0.009", "O -5.1 0.008", "O -2.5 0.607", "O -2.5 0.619", "O 0.0 0.014", "O 0.0 -0.014", "O 2.5 -0.619", "O 2.5 -0.607", "O 5.0 -0.008", "O 5.0 -0.009", "O 7.6 -0.581", "O 7.6 -0.578"]}, "bonds_and_charges": {"about": "An ion's neighbours are the counter-ions within 1.27 times the mean of its three shortest bonds.", "in_a_domain": {"O": {"least_and_most_Bader_charge": [-1.35, -1.34]}, "Zr": {"ions_by_number_of_neighbours": {"7": 4}, "shortest_mean_longest_bond_Å": [2.034, 2.153, 2.245], "least_and_most_Bader_charge": [2.69, 2.69]}}, "within_2.9_Å_of_the_wall": {"O": {"least_and_most_Bader_charge": [-1.35, -1.34]}, "Zr": {"ions_by_number_of_neighbours": {"7": 4}, "shortest_mean_longest_bond_Å": [2.035, 2.151, 2.224], "least_and_most_Bader_charge": [2.69, 2.69]}}, "the_same_at_the_top_of_the_step": {"Zr": {"ions_by_number_of_neighbours": {"7": 2, "8": 2}, "shortest_mean_longest_bond_Å": [2.041, 2.191, 2.357], "least_and_most_Bader_charge": [2.69, 2.71]}, "O": {"least_and_most_Bader_charge": [-1.36, -1.33]}}}, "step": {"wall's_area_in_the_cell_Å2": 26.5, "images'_energies_meV": [0, 99, 467, 698, 502, 43, 503, 699, 491, 142, 0], "share_of_the_step's_dipole_by_formal_charges": [0.0, 0.06, 0.19, 0.33, 0.49, 0.5, 0.51, 0.66, 0.79, 0.9, 1.0], "furthest_move": "O, by 1.78 Å", "order": "The cell's 2 moving rows go one after another.", "field_that_would_tilt_every_image_below_the_start_to_first_order_MV_per_cm": 27.0}}, "in_r²SCAN": {"lattice_Å": {"a": 5.207, "b": 5.072, "c": 5.12}, "tensile_stress_GPa": {"a": -5.2, "b": -1.7, "c": 0.0}, "change_of_polarisation_as_the_wall_passes_by_Berry_phases_µC_per_cm2": 108.4}, "in_PBEsol": {"lattice_Å": {"a": 5.178, "b": 5.05, "c": 5.095}, "tensile_stress_GPa": {"a": -5.3, "b": -1.7, "c": 0.0}, "change_of_polarisation_as_the_wall_passes_by_Berry_phases_µC_per_cm2": 113.1}, "band_edges": {"about": "On the k-mesh, with the potentials lined up in the middles of the domains.", "r²SCAN+rVV10": {"gap_of_a_single_domain_eV": 4.426, "gap_of_the_cell_with_walls_eV": 4.353, "shifts_of_its_valence_and_conduction_edges_eV": [-0.01, -0.08]}, "HSE06": {"gap_of_a_single_domain_eV": 5.557, "gap_of_the_cell_with_walls_eV": 5.487, "shifts_of_its_valence_and_conduction_edges_eV": [-0.01, -0.08]}}, "structure_in_r²SCAN+rVV10": {"about": "The atoms within 5.5 Å of the plane where the domains were joined, in Å.", "cell": [[5.107, 0.0, 0.0], [0.0, 5.192, 0.0], [0.0, 0.0, 55.606]], "atoms": ["O 1.322 1.369 -4.847", "O 3.876 1.227 -4.847", "O 1.321 3.967 -5.256", "O 3.875 3.821 -5.255", "Zr 0.039 2.758 -3.876", "Zr 2.593 -0.163 -3.876", "O 1.913 0.659 -2.136", "O 4.466 1.936 -2.136", "O 1.924 3.258 -2.910", "O 4.478 4.530 -2.910", "Zr 0.018 0.169 -1.169", "Zr 2.572 2.426 -1.169", "O 1.293 1.353 0.218", "O 3.846 1.242 0.218", "O 1.265 3.839 -0.225", "O 3.819 3.949 -0.225", "Zr -0.014 2.765 1.162", "Zr 2.539 -0.170 1.162", "O 0.633 1.933 2.903", "O 3.186 0.661 2.903", "O 0.645 4.532 2.129", "O 3.198 3.255 2.129", "Zr -0.035 0.162 3.869", "Zr 2.518 2.433 3.869", "O 1.236 1.224 5.249", "O 3.790 1.371 5.249", "O 1.235 3.822 4.841", "O 3.788 3.965 4.841"]}, "run_times": ["r²SCAN+rVV10 relaxation of the unit cell in our DFT code, with starts or steps proposed by the learned potential PET-MAD, and its Berry phases, 2 runs (12 atoms): 42 to 160 s each on 8 vCPUs (AMD EPYC, Intel Xeon).", "r²SCAN+rVV10 relaxations and elastic bands of a clean wall in our DFT code, with starts or steps proposed by the learned potential PET-MAD and a rough term for long-range fields, 2 runs (132 atoms): 6,664 to 8,769 s each on 16 vCPUs (Intel Xeon).", "r²SCAN+rVV10 single points in our DFT code, with a search for lower electronic states (132 atoms): 1,014 s on 16 vCPUs (AMD EPYC).", "LDA relaxation of the unit cell in our DFT code, with starts or steps proposed by the learned potential PET-MAD, and its Berry phases, 2 runs (12 atoms): 42 to 61 s each on 8 vCPUs (AMD EPYC).", "LDA single points in our DFT code, with a search for lower electronic states (132 atoms): 269 s on 16 vCPUs (AMD EPYC).", "HSE06 relaxation of the unit cell in our DFT code, with starts or steps proposed by the learned potential PET-MAD, 2 runs (12 atoms): 51 to 164 s each on 8 vCPUs (AMD EPYC, Intel Xeon).", "HSE06 single points in our DFT code, with a search for lower electronic states (132 atoms): 105 s on one H100.", "r²SCAN relaxation of the unit cell in our DFT code, with starts or steps proposed by the learned potential PET-MAD, and its Berry phases, 2 runs (12 atoms): 49 to 320 s each on 8 vCPUs (AMD EPYC, Intel Xeon).", "r²SCAN relaxations and elastic bands of a clean wall in our DFT code, with starts or steps proposed by the learned potential PET-MAD and a rough term for long-range fields (132 atoms): 5,699 s on 16 vCPUs (Intel Xeon).", "r²SCAN single points in our DFT code, with a search for lower electronic states (132 atoms): 820 s on 16 vCPUs (Intel Xeon).", "PBEsol relaxation of the unit cell in our DFT code, with starts or steps proposed by the learned potential PET-MAD, and its Berry phases, 2 runs (12 atoms): 39 to 51 s each on 8 vCPUs (AMD EPYC).", "PBEsol relaxations and elastic bands of a clean wall in our DFT code, with starts or steps proposed by the learned potential PET-MAD and a rough term for long-range fields (132 atoms): 6,890 s on 16 vCPUs (Intel Xeon).", "PBEsol single points in our DFT code, with a search for lower electronic states (132 atoms): 163 s on 16 vCPUs (AMD EPYC)."]}